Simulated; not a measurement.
{"formula": "GaSe", "space_group": "P6_3/mmc", "property": "band gap", "method": {"name": "HSE06, without phonons or spin–orbit coupling, but for the values that name the coupling", "program": "dft", "known_error": "In our tests on 150 semiconductors to which it gave 1 to 4 eV, HSE06 missed the measured gap by 0.3 eV on average, and was up to about 1 eV too narrow in ionic ones."}, "structure": {"cell": {"a": 3.754, "c": 16.118}, "sites": [["Ga", "4f", "1/3", "2/3", 0.1746], ["Se", "4f", "1/3", "2/3", 0.6027]], "relaxed_in": "r²SCAN+rVV10", "starting_structure": "a measured one from the Crystallography Open Database"}, "values": {"band_gap_eV": 1.88, "gap_type": "direct", "valence_top_at": "Γ", "conduction_bottom_at": "Γ", "least_direct_gap_eV": 1.88, "band_gap_with_spin_orbit_eV": 1.86}, "measured": ["Measured: band gap 2.0 eV.", "Measured: smallest direct gap 1.97 eV (powder, diffuse reflectance)."], "ground_state": {"method": "r²SCAN+rVV10", "program": "dft", "energy_above_hull_meV_per_atom": 0, "band_gap_eV": 1.47, "magnetic_order": "none"}, "notes_on_the_results": {"notes": ["The gap with spin–orbit coupling is HSE06's, less the 0.02 eV that the coupling takes from the gap in r²SCAN on this structure."]}, "run_times": {"this_property": ["HSE06 single point with band energies (8 atoms, 98 k-points, bands at 3 k-points): 46 s on 16 vCPUs (AMD EPYC).", "r²SCAN single point, 2 runs (8 atoms): 3 s (300 k-points) and 4 s (72 k-points) on 4 vCPUs (AMD EPYC).", "r²SCAN single point with band energies, 2 runs (8 atoms, 72 k-points): 5 s (bands at 56 k-points) and 11 s (bands at 8 k-points) on 4 vCPUs.", "r²SCAN+SOC single point with band energies (8 atoms, 72 k-points, with a search for the band edges): 74 s on 16 vCPUs (AMD EPYC).", "Together these used 34 vCPU-minutes.", "Of these, the runs added for a study of the band edges with spin–orbit coupling used 21 vCPU-minutes."]}}